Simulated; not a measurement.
{"formula": "SrSb2O4", "space_group": "C2/m", "property": "Seebeck coefficient against doping and temperature", "of": {"carriers": "electrons"}, "method": {"name": "Boltzmann equation at a constant relaxation time, on r²SCAN's bands with spin–orbit coupling and without rVV10", "program": "The DFT code and BoltzTraP2 26.3.1", "known_error": "In our only tests with gaps over 1 eV in r²SCAN, on three oxides and TiCoSb, whose gaps reach 2.2 eV, it fell short of all 14 measured coefficients, typically by a third. Our checks add no k-points between the lines that a note describes, so a value can occasionally be off by several times what they show, above all where many bands cross near an edge, as in a supercell."}, "notes": ["Each mass is that of one parabolic band with as many electrons and the same conductivity or Seebeck coefficient.", "While one sign of carrier conducts, the coefficient depends on how the relaxation time changes with energy, and not on its length. The second set of values has scattering in proportion to the density of states, which in doped crystals missed measurements by more, nearly always falling short, and sometimes had the wrong sign.", "Doping only moves the Fermi level in the static crystal's bands, which is crude at 10²¹ per cm³. Phonon drag and polarons are left out, and whether the crystal can be so doped or so heated isn't calculated.", "The remaining notes are on the crystal's structure and ground state.", "The gap in r²SCAN+rVV10 is typically 20 to 30% too narrow, by our tests."], "caution": "Some of these results are doubtful; see the notes after them.", "structure": {"cell": {"a": 19.33, "b": 4.161, "c": 6.302, "beta": 97.08}, "sites": [["Sr", "4i", 0.2437, 0, 0.2526], ["Sb", "4i", 0.0947, 0, 0.8582], ["Sb", "4i", 0.413, 0, 0.7183], ["O", "4i", 0.0986, 0, 0.1835], ["O", "4i", 0.1937, 0, 0.8608], ["O", "4i", 0.3163, 0, 0.605], ["O", "4i", 0.4044, 0, 0.0376]], "relaxed_in": "r²SCAN+rVV10", "starting_structure": "a guess, made by putting other elements into another crystal's structure, and relaxing or resizing it with learned potentials"}, "values": {"net_doping_per_cm3": [1e+18, 1e+19, 1e+20, 1e+21], "seebeck_coefficient_microvolt_per_K": {"300 K": [-613, -417, -235, -106], "600 K": [-742, -544, -349, -172], "900 K": [-796, -598, -401, -211]}, "seebeck_coefficient_with_scattering_by_density_of_states_microvolt_per_K": {"300 K": [-516, -319, -134, -45], "600 K": [-649, -451, -260, -118], "900 K": [-738, -540, -346, -181]}, "seebeck_coefficient_by_axis_microvolt_per_K": {"best conducting": {"300 K": [-641, -444, -261, -124], "600 K": [-764, -566, -370, -187], "900 K": [-811, -613, -415, -221]}, "second": {"300 K": [-588, -391, -209, -76], "600 K": [-708, -510, -315, -142], "900 K": [-769, -571, -374, -189]}, "third": {"300 K": [-569, -372, -184, -50], "600 K": [-673, -475, -280, -105], "900 K": [-726, -527, -330, -142]}}, "conductivity_over_relaxation_time_1e18_per_ohm_m_s": {"300 K": [0.02, 0.2, 1.9, 13], "600 K": [0.014, 0.14, 1.4, 12], "900 K": [0.012, 0.12, 1.2, 11]}, "conductivity_over_relaxation_time_by_axis_1e18_per_ohm_m_s": {"best conducting": {"300 K": [0.031, 0.31, 3.0, 26], "600 K": [0.026, 0.26, 2.6, 25], "900 K": [0.025, 0.25, 2.5, 24]}, "second": {"300 K": [0.026, 0.26, 2.3, 13], "600 K": [0.014, 0.14, 1.3, 10], "900 K": [0.01, 0.1, 1.0, 8.9]}, "third": {"300 K": [0.0042, 0.041, 0.35, 1.4], "600 K": [0.0018, 0.018, 0.17, 1.1], "900 K": [0.0011, 0.011, 0.11, 0.82]}}, "fermi_level_above_the_conduction_band_bottom_eV": {"300 K": [-0.12, -0.06, 0.01, 0.1], "600 K": [-0.31, -0.19, -0.07, 0.07], "900 K": [-0.53, -0.35, -0.17, 0.03]}, "conductivity_mass_in_electron_masses": {"300 K": [1.4, 1.4, 1.5, 2.1], "600 K": [2.0, 2.0, 2.0, 2.3], "900 K": [2.3, 2.3, 2.3, 2.5]}, "seebeck_mass_in_electron_masses": {"300 K": [2.5, 2.6, 2.8, 3.9], "600 K": [3.4, 3.4, 3.5, 3.7], "900 K": [3.5, 3.5, 3.5, 3.5]}, "highest_power_factor_over_relaxation_time_1e10_W_per_m_K2_s": {"300 K": 15, "600 K": 36, "900 K": 50}, "doping_at_that_power_factor_per_cm3": {"300 K": 8e+20, "600 K": 1e+21, "900 K": 1e+21}, "seebeck_coefficient_at_that_power_factor_microvolt_per_K": {"300 K": -117, "600 K": -172, "900 K": -211}, "gap_of_these_bands_eV": 3.31}, "ground_state": {"method": "r²SCAN+rVV10", "program": "dft", "energy_above_hull_meV_per_atom": 6, "magnetic_order": "none"}, "notes_on_the_results": {"notes": ["The bands have a gap of 3.31 eV, against a gap of 3.33 eV without spin–orbit coupling.", "Within 0.3 eV of their bottom, the conduction bands have minima at a point near k = (0.01, 0.43, −0.5) (2 valleys), at the zone-boundary point k = (0, 0, 0.5) (one valley, 0.07 eV higher) and at the zone-boundary point k = (1, 0, −0.5) (one valley, 0.15 eV higher). Here k is in the reciprocal axes of the conventional cell. Valleys with a barrier of under 15 meV between them count as one. Where two bands cross, the interpolation can make the crossing look like a valley.", "The sums count the calculated bands' states within 1.2 eV of the band edges, with BoltzTraP2's limit on the Fermi function's argument (fd._FD_XMAX) set to 60. For the second set, our script finds the mean squared velocity at each energy in bins of 0.005 meV, on up to eight randomly shifted k-meshes.", "BoltzTraP2 interpolated the bands from 559 k-points that symmetry leaves distinct, and misses further points near the edges by about 1 meV. The crystal's lattice planes lie up to 9.6 Å apart, so each k-point near a band edge was put on a line of 12 across the zone, at right angles to those planes. As a check, the sums were repeated with lines of half as many, and with a Fourier series that is smoother from one line to the next, each time with other random shifts. That changes the given tables of Seebeck coefficients and conductivities by 1% or less, with a coefficient's size taken as at least 86 μV/K and at most 500.", "The values without an axis are for grains of all orientations side by side. In so low a symmetry the axes are the conductivity's principal ones, which are found anew at each doping and temperature. It can conduct under 5% as well along the third as it does at best, so the coefficient there is of little use.", "The highest power factor is sought among the dopings of 10¹⁷ to 10²¹ per cm³ that give the coefficient the carriers' own sign, and leave the Fermi level within 0.5 eV of the gap. At 600 and 900 K it is still rising at one of those limits.", "The remaining notes are on the crystal's structure and ground state.", "Learned potentials relaxed some other structures of this formula and put them higher, and DFT didn't calculate them, so one may still be lower."]}, "run_times": {"this_property": ["r²SCAN single point, 2 runs (14 atoms): 7 s (36 k-points) and 22 s (162 k-points) on 4 vCPUs (AMD EPYC).", "r²SCAN single point with band energies (14 atoms, 36 k-points, bands at 90 k-points): 9 s on 16 vCPUs (AMD EPYC).", "r²SCAN single point with band energies, 2 runs (14 atoms, 36 k-points): 13 s (bands at 32 k-points) and 14 s (bands at 41 k-points) on 4 vCPUs (AMD EPYC).", "r²SCAN+SOC single point with band energies, 2 runs (14 atoms, 36 k-points): 19 s (bands at 50 k-points) and 45 s (bands at 213 k-points) on 16 vCPUs (AMD EPYC).", "r²SCAN+SOC single point with band energies, 2 runs (14 atoms, 36 k-points, bands at 171 k-points): 89 to 94 s each on 16 vCPUs (Intel Xeon).", "BoltzTraP2, band interpolation and Boltzmann transport, 3 runs (14 atoms, 9 bands): from 11 s to 16 s (both of those: 559 irreducible k-points) on 4 vCPUs (AMD EPYC), summing to 39 s.", "BoltzTraP2, band interpolation and search for valleys (14 atoms, 9 bands, 223 irreducible k-points): 2 s on 4 vCPUs (AMD EPYC).", "Together these used 75 vCPU-minutes."]}}